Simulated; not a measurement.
{"formula": "Sr2ZnBiSb", "space_group": "Cmc2_1", "property": "Mössbauer parameters", "of": {"nucleus": "121Sb"}, "method": {"name": "r²SCAN+rVV10", "program": "dft", "known_error": "In our tests its isomer shifts missed 16 measured ones by 0.5 mm/s on average, and its quadrupole couplings missed 83 measured ones of various elements, three of them Sb's, by 10% in the median."}, "notes": ["The parameters are for atoms at rest. Velocities are for the γ ray of 37.13 keV. The coupling is eQVzz, for the ground level's tabulated quadrupole moment Q of −543 mb (Stone, IAEA, INDC(NDS)-0833, 2021).", "The isomer shift is against InSb, from the density at the nucleus by a straight line that is fitted to the measured shifts of 16 sites. In our tests that line put InSb itself at +0.47 mm/s, and not at zero. How well it ranks similar crystals hasn't been tested.", "Spin–orbit coupling is left out, which can move the gradients at and beside Bi and Sb. In our tests it moved some heavy elements' by next to nothing, and Bi's in Bi₂Se₃ by over half.", "The remaining notes are on the crystal's structure and ground state.", "The ground state's two gaps alone don't show whether spin–orbit coupling has inverted the bands.", "Without spin–orbit coupling, the gap in r²SCAN+rVV10 of a compound of Pb, Bi or Po can be far wider than the real one, as it is in PbTe and Bi₂Te₃.", "With spin–orbit coupling a gap in r²SCAN+rVV10 is usually too narrow, unless the bands are inverted, so it needn't be nearer the real one than the gap without."], "values": {"sites": {"Sb": {"isomer_shift_mm_per_s": 1.13, "quadrupole_coupling_mm_per_s": 7.48, "Vzz_1e21_V_per_m2": -17.1, "asymmetry": 0.78, "Vzz_axis": "at 86° to its shortest bond (to Zn)"}}}, "structure": {"cell": {"a": 4.679, "b": 17.46, "c": 7.987}, "sites": [["Sr", "4a", 0, 0.0253, 0], ["Sr", "4a", 0, 0.2111, 0.3285], ["Zn", "4a", 0, 0.4117, 0.1529], ["Bi", "4a", 0, 0.4302, 0.7851], ["Sb", "4a", 0, 0.1632, 0.7295]], "relaxed_in": "r²SCAN+rVV10", "starting_structure": "a calculated one from the Open Quantum Materials Database"}, "ground_state": {"method": "r²SCAN+rVV10", "program": "dft", "energy_above_hull_meV_per_atom": 24, "magnetic_order": "none"}, "notes_on_the_results": {"notes": ["By Löwdin's projections, Sb's valence shell holds 1.56 s and 4.22 p electrons, of which the p orbital along the axis of Vzz holds 1.47 electrons, and the two across it 1.37 each on average. These counts move charge from anions to cations, so they compare only between sites with like neighbours, and to about 0.03 electron. In our tests an imbalance of under 0.2 electron followed the gradient poorly. In a few test crystals an s electron was worth about −19 mm/s of shift, and a p electron +1."]}, "run_times": {"this_property": ["r²SCAN+rVV10 single point with electric field gradients (10 atoms, 144 k-points): 34 s on 4 vCPUs (AMD EPYC).", "r²SCAN+rVV10 single point (10 atoms, 144 k-points): 43 s on 4 vCPUs (AMD EPYC).", "Together these used 5.1 vCPU-minutes."]}}